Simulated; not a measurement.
{"formula": "ZrO2", "space_group": "P4_2/nmc", "property": "phonon-limited carrier mobility", "of": {"carriers": "holes"}, "method": {"name": "Iterated Boltzmann equation with all phonons and electron–phonon matrix elements in PBEsol at the structure given, dipoles and quadrupoles included, on bands that our own script fitted to HSE06's, with spin–orbit coupling in the bands but not in the permittivities", "program": "ABINIT 10.8.3, and our DFT code for HSE06's bands"}, "notes": ["The conductivity mass is the harmonic mean over three axes.", "Values without an axis are means over directions.", "The remaining notes are on the crystal's structure and ground state.", "The gap in r²SCAN is typically 20 to 30% too narrow, by our tests."], "caution": "Some of these results are doubtful; see the notes after them.", "structure": {"origin_choice": 2, "cell": {"a": 3.601, "c": 5.228}, "sites": [["Zr", "2a", 0.75, 0.25, 0.75], ["O", "4d", 0.25, 0.25, 0.0532]], "relaxed_in": "r²SCAN", "starting_structure": "a calculated one from the Materials Project"}, "values": {"drift_mobility_300K_cm2_per_V_s": 3.6, "drift_mobility_by_axis_300K_cm2_per_V_s": {"a": 2.3, "c": 6.2}, "weighted_mobility_300K_cm2_per_V_s": 94, "diffusion_coefficient_300K_cm2_per_s": 0.093, "momentum_relaxation_time_300K_fs": 4.0, "acoustic_branches_share_of_resistance_to_nearest_5_percent": null, "conductivity_mass_300K_in_electron_masses": 2.0, "conductivity_mass_by_axis_300K_in_electron_masses": {"a": 3.7, "c": 1.0}, "density_of_states_mass_of_all_valleys_300K_in_electron_masses": 8.8, "effective_density_of_states_300K_1e19_per_cm3": 66, "modelled_seebeck_coefficient_at_1e18_per_cm3_300K_microvolt_per_K": 750, "modelled_highest_power_factor_300K_microwatt_per_cm_K2": 15, "electronic_permittivity": 4.8, "static_permittivity": 68.5, "highest_phonon_energy_meV": 95}, "ground_state": {"method": "r²SCAN", "program": "our DFT code", "energy_above_hull_meV_per_atom": 27, "magnetic_order": "none"}, "notes_on_the_results": {"notes": ["The mobility isn't shown to be converged with the carriers' mesh of wavevectors.", "At their thermal speed the carriers would travel less than 0.5 nm between collisions, so transport in bands, which the calculation assumes, doesn't hold.", "Of the holes, 24% lie in one valley at Z and 75% in four valleys near k = (0.21, 0.21, 0) in the cell's reciprocal vectors (3 meV further from the gap). HSE06 can misplace one valley against another by 0.1 eV, which could change the mobility severalfold. The band nearest the gap holds 91% of the holes, and the next bands hold the rest. The valleys' places and number are PBEsol's.", "The acoustic phonons (the three lowest branches) cause about 10% of the resistance, as found by a run with them alone.", "The permittivities are PBEsol's, with its gap widened by 1.72 eV, as much as HSE06 widens it between PBEsol's edges. 1/ε∞ − 1/ε₀, together with the polar phonons' energy, sets how strongly those of long wavelength scatter. At shorter wavelengths the scattering keeps more of PBEsol's own screening.", "The Seebeck coefficient and the power factor are from a model with these carriers alone, in which the conductivity is a power of the energy, fitted to the Boltzmann equation's solution. The power factor is the highest within the doping that the model covers, at about 10²¹ per cm³. The model leaves out scattering by dopants, screening by their carriers, and phonon drag. In our tests on 19 samples of seven crystals, within the doping that it covers, it gave 0.3 to 1.4 times the measured Seebeck coefficients, and typically 0.8 times. It gave 1.2 to 6 times four measured power factors. Whether a crystal with so wide a gap can be doped that far isn't calculated. With a third as many wavevectors the power factor is 9% lower.", "With PBEsol's own bands (conductivity mass 1.7 mₑ) and electronic permittivity (5.6), the mobility would be about 1.1 times as high. With a third as many wavevectors for the carriers, the mobility is 26% lower, so the value isn't converged. That is for the mean. The coarser mesh gives 1.3 in the basal plane and 5.3 along c, so the mobility isn't converged in the basal plane. That coarser mesh, or one like it, gave the acoustic phonons' share and the values on PBEsol's own bands, which may be far off, so the share isn't among the values.", "The holes are scattered so strongly that they may be trapped as polarons and hop. Their mobility would then be far lower than this.", "So large a static permittivity rests on soft harmonic phonons, in a functional that didn't relax the structure, and may be far off. Seven such crystals got 0.5 to 4.7 times their measured values, and typically 1.2 times.", "The remaining notes are on the crystal's structure and ground state.", "The crystal lies 27 meV per atom above another structure of this formula, a measured one (COD 2300296) in space group P2_1/c."], "on_the_method": {"known_error": "It leaves out defects, dopants, polarons and two-phonon scattering, and our tests, in which ten mobilities came out 0.7 to 3.2 times those measured, had no carriers as slow as these."}}, "run_times": {"this_property": ["ABINIT, PBEsol search for band valleys with its ground state (6 atoms, bands with spin–orbit coupling): 12 min on 32 vCPUs (AMD EPYC).", "ABINIT, PBEsol DFPT electron–phonon coupling with its ground state and iterative Boltzmann mobilities (6 atoms, 75-point q-mesh, k-meshes up to 14×14×20 near the band edge, bands with spin–orbit coupling): 99 min on 60 vCPUs (AMD EPYC)."]}}